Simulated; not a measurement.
{"formula": "YPdSi2", "space_group": "Pnma", "property": "surface energy and work function", "of": {"face": "(0 0 1)", "termination": "Si, with Y at 0.47 Å beneath it as cut"}, "method": {"name": "r²SCAN on a slab", "program": "dft", "known_error": "In our r²SCAN tests, work functions were 0.2 eV too low on average and up to 0.7 (37 faces of 16 crystals), and five elements' mean surface energies within 21% of measurement; compounds' are untested."}, "notes": ["The surface stress is rough: in our test on one face of a metal, it went from 0.8 to 1.9 N/m with the mesh and the thickness.", "The cut breaks 21.3 Y–Si (3.07 to 3.10 Å), 14.2 Y–Pd (3.35 Å) and 7.1 Pd–Si (2.37 Å) bonds per nm², for the two new faces together.", "The slab is bare and stoichiometric. A learned potential (PET-OMat) chose its cut and starting positions, from which r²SCAN relaxed it. A reconstruction may have been missed, and no other thickness was tried."], "structure": {"cell": {"a": 7.206, "b": 3.913, "c": 10.024}, "sites": [["Y", "4c", 0.1372, 0.25, 0.1302], ["Pd", "4c", 0.0013, 0.25, 0.6176], ["Si", "4c", 0.1647, 0.25, 0.823], ["Si", "4c", 0.2186, 0.25, 0.4311]], "relaxed_in": "r²SCAN", "starting_structure": "a guess, made by putting other elements into another crystal's structure, and relaxing or resizing it with learned potentials", "slab": {"atoms": 32, "thickness_A": 20.0, "surface_cell": {"a": 3.91, "b": 7.21, "gamma": 90.0}}}, "values": {"surface_energy_J_per_m2": 1.37, "work_function_eV": 3.99, "tensile_surface_stress_averaged_over_directions_N_per_m": 1.0, "outer_atoms_move_out_from_slab_middle_A": {"Si": 0.07}}, "ground_state": {"method": "r²SCAN", "program": "dft", "energy_above_hull_meV_per_atom": 0, "magnetic_order": "none"}, "run_times": {"this_property": ["The learned potential PET-OMat, first guess at the structure, which DFT may not use (16 atoms): 6 s on 4 vCPUs (AMD EPYC).", "The learned potential PET-OMat, screening and relaxations of candidate slabs, 3 runs (at most 112 atoms): from 49 s (1 face) to 2.8 min (13 faces) on 16 vCPUs, summing to 4.7 min.", "r²SCAN relaxation in a fixed cell, 4 runs (cell with vacuum): from 21 s (32 atoms, 40 k-points, 5 steps) to 1.8 min (32 atoms, 40 k-points, 6 steps) on 16 vCPUs, summing to 3.7 min.", "r²SCAN single point, 7 runs: from 24 s (16 atoms, 756 k-points) to 89 s (32 atoms, 84 k-points, cell with vacuum) on 16 vCPUs, summing to 5.3 min.", "Together these used 3.7 vCPU-hours.", "These runs were for 4 cuts of its faces together."]}}